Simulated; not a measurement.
{"formula": "Na2Ba2BiSb", "space_group": "P-6m2", "property": "effective masses", "method": {"name": "r²SCAN+rVV10 without spin–orbit coupling or phonons, as the bare bands' conductivity masses, averaged over each edge's carriers at 300 K", "program": "The DFT code and BoltzTraP2 26.3.1", "known_error": "Without spin–orbit coupling, masses in compounds of Tl, Pb, Bi, Po or At can be far off, and in our tests on two lead chalcogenides were about four times the measured ones or more."}, "notes": ["A carrier's mass is the harmonic mean over directions.", "The distance to the next band is the least at one k-point, among the states within 0.1 eV of the edge.", "Spin–orbit coupling on its heavy atoms can change the masses markedly.", "The remaining notes are on the crystal's structure and ground state.", "The ground state's two gaps alone don't show whether spin–orbit coupling has inverted the bands.", "Without spin–orbit coupling, the gap in r²SCAN+rVV10 of a compound of Pb, Bi or Po can be far wider than the real one, as it is in PbTe and Bi₂Te₃.", "With spin–orbit coupling a gap in r²SCAN+rVV10 is usually too narrow, unless the bands are inverted, so it needn't be nearer the real one than the gap without."], "caution": "Some of these results are doubtful; see the notes after them.", "structure": {"cell": {"a": 5.296, "c": 8.701}, "sites": [["Na", "1a", 0, 0, 0], ["Na", "1d", "1/3", "2/3", 0.5], ["Ba", "2i", "2/3", "1/3", 0.2473], ["Bi", "1b", 0, 0, 0.5], ["Sb", "1c", "1/3", "2/3", 0]], "relaxed_in": "r²SCAN+rVV10", "starting_structure": "a calculated one from the Open Quantum Materials Database"}, "values": {"electron_mass_mₑ": 0.33, "electron_masses_by_direction_mₑ": {"in the ab plane": 0.28, "along c": 0.51}, "electron_density_of_states_mass_mₑ": 0.88, "effective_density_of_conduction_states_at_300_K_per_cm3": 2.1e+19, "conduction_bottom_at": "M", "distance_to_the_next_conduction_band_eV": 1.33, "hole_mass_mₑ": 0.22, "hole_masses_by_direction_mₑ": {"in the ab plane": 0.45, "along c": 0.11}, "hole_density_of_states_mass_mₑ": 0.26, "effective_density_of_valence_states_at_300_K_per_cm3": 3.2e+18, "valence_top_at": "Γ", "distance_to_the_next_valence_band_eV": 0.33}, "ground_state": {"method": "r²SCAN+rVV10", "program": "dft", "energy_above_hull_meV_per_atom": 41, "magnetic_order": "none"}, "notes_on_the_results": {"notes": ["Spin–orbit coupling may invert these bands, which would make these masses false."]}, "run_times": {"this_property": ["r²SCAN+rVV10 single point with band energies, 2 runs (6 atoms, 144 k-points): 16 s (bands at 30 k-points) and 21 s (bands at 111 k-points) on 4 vCPUs (Intel Xeon).", "r²SCAN+rVV10 single point with band energies, 4 runs (6 atoms, 144 k-points): from 11 s (bands at 143 k-points) to 26 s (bands at 320 k-points) on 16 vCPUs (Intel Xeon), summing to 64 s.", "BoltzTraP2, band interpolation and Boltzmann transport (6 atoms, 4 bands, 392 irreducible k-points): 16 s on 4 vCPUs (Intel Xeon).", "Together these used 21 vCPU-minutes."]}}